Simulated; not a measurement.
{"material": "amorphous SiO₂/largely crystalline HfO₂ with an oxide layer of 50% Lu and 50% P", "family": "dipole layers between amorphous silica and largely crystalline hafnia", "design": {"dopant": "P", "codopant": "Lu", "share": 50}, "added_cations_1e14_per_cm2": {"Lu": 3.63, "P": 3.63}, "method": "Learned potentials made this structure. NEP89 quenched the two films, and PET-MAD relaxed them, and then, with every mass set to 25 u, melted the middle of the stack at 5000 K, held it at 3200 K for 4.5 ps, cooled it to 1400 K in 9 ps and then to 100 K, and relaxed it. r²SCAN at 500 eV (PAW, Γ point, dipole correction) then relaxed it for up to 12 steps, towards 0.12 eV/Å. Atoms tagged 0 stayed where the potentials put them, and those tagged 2 moved as one body. The undoped stacks' and crystalline oxides' values were calculated beforehand in the DFT code, with the same PAW files. A threshold shift is the vacuum step of a blank, which is the same stack with a layer of HfO₂, less this stack's. In trials with P alone, no chain of bonds joined the silica to the hafnia in 3 of 16 cells. The shift of such a cell is that of two separate faces with the oxide between them, and not of a bonded gate stack.", "check_against_measurements": "This method missed its check: for six elements, differences between mean shifts were 0.32 V off, where 0.25 was allowed and predicting no change gives 0.44. That supports a large change's direction, and not its size. The other quantities are unchecked. No measured shift was compared for Lu. No measured shift was compared for P.", "limits": "There is no silicon channel, gate metal or fixed charge, and the layer was put at the interface by hand. The potentials have no explicit long-range electrostatics. PET-MAD's energies favour large dipoles more than r²SCAN's do, so it probably exaggerates differences between layers. The slab's free faces can set its gap. The melt's height is fixed by an assumed volume for each oxide, which the added thickness mostly repeats.", "note": "This is one small glass. Its step scatters from glass to glass by 0.6 to 1.2 V, depending on the layer, so only the mean of many is a prediction. A state's shares are as the DFT code divides it among the atoms, and another division would give other shares.", "zero_of_the_shifts": "The blank only adds HfO₂ to HfO₂, which should shift nothing, yet its vacuum step lies 0.26 ± 0.05 V from that of the stack with no layer, for an unknown cause. So the zero of these shifts is unsure by about that much, and those from the blank were mostly more negative than the measured ones.", "threshold_shift_of_all_cells_V": {"mean": -0.295, "standard_error": 0.094, "cells": 126, "mean_from_the_stack_with_no_layer": -0.034}, "r2SCAN": {"vacuum_step_hafnia_less_silica_eV": 0.19, "slab_gap_eV": 3.973, "highest_filled_state_shares": {"O": 0.95, "Si": 0.0, "Hf": 0.05, "P": 0.0, "Lu": 0.0}, "lowest_empty_state_shares": {"O": 0.71, "Si": 0.24, "Hf": 0.01, "P": 0.02, "Lu": 0.02}, "threshold_shift_V": -1.885, "largest_force_left_eV_per_angstrom": 0.162, "dopants": {"Lu": {"effective_coordination_number": 4.88, "oxygen_bond_angstrom": 2.166, "share_of_its_oxygens_on_Si": 0.11, "share_of_its_oxygens_on_Hf": 0.61}, "P": {"effective_coordination_number": 3.89, "oxygen_bond_angstrom": 1.54, "share_of_its_oxygens_on_Si": 0.27, "share_of_its_oxygens_on_Hf": 0.33}}, "Si_O_Si_bridges": 45, "oxygens_on_one_Si": 6, "O_O_bonds": 0}, "structure_from_the_learned_potentials": {"cell_angstrom": [10.5, 10.5, 30.0], "elements": "O O O O O Si Si O O O O O O O Si O O Si O O O Si Si Si Si O O Si O O O Si O Si O O O O O O O Si O O O Si O Si O O Si Si O O Si O Si O O Si Si O O O Si O Si O O Si O Si O O O O Hf Hf O Hf Hf O O O O O O O O Hf O O Hf Hf O Hf O Hf Hf O O O Hf O Hf Hf O Hf O Hf O O O O Hf O Hf Hf O Hf O Hf O Hf O O O O O O O O O O O O O O O Hf Hf Hf O O O P O O O Lu O Lu O O Lu O O P P P O O Lu O O O O O", "tags": "000100001100000111100001011101001111100100100110101111101101001110011110211212212211111222212122211111211222112122121222111211122212112221212112111111111111111111111111", "positions_angstrom": [[8.595, 2.858, 5.336], [7.49, 2.323, 7.646], [4.572, 2.184, 7.93], [3.491, 7.67, 12.995], [8.938, 7.068, 8.587], [7.246, 3.088, 6.237], [4.482, 1.883, 6.341], [7.182, 4.684, 6.519], [7.761, 3.069, 11.74], [5.478, 10.318, 8.945], [0.291, 10.341, 8.0], [3.583, 8.041, 5.884], [9.866, 8.601, 6.294], [5.073, 6.066, 6.448], [10.054, 2.414, 5.938], [9.76, 4.852, 11.746], [1.386, 6.155, 12.607], [4.965, 1.379, 9.264], [3.49, 2.425, 11.879], [5.875, 2.416, 5.657], [7.478, 7.368, 6.486], [3.532, 6.531, 6.488], [8.811, 2.454, 8.568], [3.1, 8.872, 12.021], [6.568, 6.095, 7.022], [8.822, 3.777, 9.476], [3.533, 0.78, 9.863], [3.166, 3.957, 11.417], [2.935, 6.519, 8.008], [3.449, 4.572, 9.929], [10.207, 0.818, 5.6], [3.209, 9.513, 6.471], [3.754, 5.03, 12.47], [0.485, 9.921, 11.532], [1.263, 0.798, 11.162], [1.549, 3.821, 11.507], [9.004, 1.153, 9.475], [2.65, 5.409, 5.674], [6.499, 6.269, 8.643], [5.85, 2.164, 10.338], [4.184, 0.282, 6.096], [2.167, 3.931, 6.215], [1.114, 5.796, 9.903], [8.343, 9.506, 8.113], [10.048, 2.59, 7.548], [7.652, 6.808, 9.631], [5.956, 1.709, 13.085], [9.527, 10.202, 9.01], [7.671, 5.69, 10.786], [0.786, 3.398, 5.512], [2.891, 6.164, 13.291], [2.43, 1.262, 12.222], [9.879, 9.498, 10.437], [3.93, 8.757, 10.616], [0.774, 5.232, 11.428], [2.064, 4.099, 7.85], [3.974, 9.771, 9.366], [3.225, 10.388, 12.679], [1.741, 9.798, 5.876], [8.468, 4.285, 10.967], [8.673, 8.107, 7.318], [3.147, 9.31, 8.074], [1.527, 8.714, 11.628], [6.978, 10.009, 14.852], [7.225, 9.217, 11.633], [3.262, 2.797, 5.81], [2.335, 5.307, 8.92], [7.27, 8.201, 10.411], [7.308, 0.282, 11.36], [6.706, 1.813, 11.713], [8.263, 8.791, 12.916], [0.245, 10.005, 6.41], [3.98, 2.742, 24.598], [2.157, 3.359, 17.614], [5.081, 6.189, 20.958], [1.538, 2.742, 24.658], [9.276, 0.977, 20.09], [2.687, 4.491, 24.232], [9.187, 7.991, 22.644], [1.27, 3.009, 19.379], [0.099, 6.24, 23.134], [9.228, 9.746, 24.594], [0.219, 1.42, 18.82], [8.406, 3.78, 17.328], [10.288, 9.786, 20.983], [2.278, 7.823, 20.144], [0.306, 0.679, 15.433], [9.227, 2.745, 24.596], [6.786, 2.743, 24.651], [2.686, 0.991, 24.232], [6.467, 0.994, 22.833], [7.805, 6.03, 19.987], [7.933, 4.493, 24.225], [4.07, 4.396, 20.411], [1.538, 9.739, 24.657], [0.101, 2.743, 23.128], [9.19, 0.999, 22.64], [9.007, 4.492, 20.58], [4.408, 1.038, 20.447], [4.039, 6.105, 18.712], [8.28, 1.005, 18.105], [10.407, 2.817, 21.007], [2.686, 7.99, 24.234], [5.047, 9.725, 21.091], [1.055, 6.493, 19.445], [5.349, 6.243, 23.124], [6.463, 4.494, 22.834], [7.934, 7.992, 24.226], [2.97, 2.364, 20.126], [6.882, 2.68, 18.296], [3.939, 0.994, 22.646], [5.787, 8.104, 19.04], [6.787, 6.244, 24.649], [3.98, 9.746, 24.603], [9.098, 8.222, 20.518], [3.938, 7.997, 22.647], [1.949, 2.123, 16.127], [7.936, 0.994, 24.223], [1.215, 0.992, 22.842], [0.102, 9.741, 23.127], [10.284, 6.231, 21.059], [6.124, 6.156, 18.863], [5.228, 2.787, 21.086], [5.349, 2.743, 23.125], [4.884, 10.196, 16.771], [10.042, 7.705, 18.938], [5.617, 4.152, 18.912], [1.213, 4.494, 22.846], [1.54, 6.24, 24.664], [3.982, 6.243, 24.6], [7.954, 9.759, 19.978], [6.788, 9.744, 24.652], [0.132, 3.357, 15.896], [1.165, 6.103, 17.397], [9.184, 4.499, 22.641], [3.936, 4.497, 22.644], [9.228, 6.242, 24.605], [8.031, 2.795, 20.04], [1.215, 7.987, 22.845], [10.038, 4.898, 16.94], [5.348, 9.744, 23.128], [4.174, 8.039, 20.378], [5.725, 1.173, 18.972], [6.465, 7.994, 22.835], [6.52, 6.27, 16.83], [0.033, 1.0, 13.951], [3.672, 9.917, 19.006], [10.426, 10.219, 13.06], [1.398, 1.707, 13.512], [3.104, 6.421, 16.807], [7.032, 7.476, 14.708], [6.748, 9.882, 18.192], [6.728, 2.102, 16.308], [9.267, 1.798, 13.9], [5.373, 1.224, 15.018], [2.489, 0.426, 17.071], [3.59, 2.257, 15.202], [7.623, 7.131, 16.202], [7.064, 8.843, 13.942], [3.524, 9.876, 17.454], [8.879, 6.313, 15.955], [2.146, 4.818, 20.166], [8.922, 1.939, 16.19], [2.952, 5.882, 14.837], [5.99, 8.878, 12.775], [3.098, 8.483, 17.009], [7.832, 8.42, 16.923], [10.295, 4.588, 18.974]]}, "structure_after_r2SCAN": {"cell_angstrom": [10.5, 10.5, 30.0], "elements": "O O O O O Si Si O O O O O O O Si O O Si O O O Si Si Si Si O O Si O O O Si O Si O O O O O O O Si O O O Si O Si O O Si Si O O Si O Si O O Si Si O O O Si O Si O O Si O Si O O O O Hf Hf O Hf Hf O O O O O O O O Hf O O Hf Hf O Hf O Hf Hf O O O Hf O Hf Hf O Hf O Hf O O O O Hf O Hf Hf O Hf O Hf O Hf O O O O O O O O O O O O O O O Hf Hf Hf O O O P O O O Lu O Lu O O Lu O O P P P O O Lu O O O O O", "tags": "000100001100000111100001011101001111100100100110101111101101001110011110211212212211111222212122211111211222112122121222111211122212112221212112111111111111111111111111", "positions_angstrom": [[8.595, 2.858, 5.336], [7.49, 2.323, 7.646], [4.572, 2.184, 7.93], [3.629, 7.585, 12.812], [8.938, 7.068, 8.587], [7.246, 3.088, 6.237], [4.482, 1.883, 6.341], [7.182, 4.684, 6.519], [7.825, 3.024, 11.74], [5.583, 10.321, 8.734], [0.291, 10.341, 8.0], [3.583, 8.041, 5.884], [9.866, 8.601, 6.294], [5.073, 6.066, 6.448], [10.054, 2.414, 5.938], [9.796, 4.831, 11.75], [1.469, 6.138, 12.559], [5.076, 1.345, 9.204], [3.59, 2.383, 11.706], [5.875, 2.416, 5.657], [7.478, 7.368, 6.486], [3.532, 6.531, 6.488], [8.811, 2.454, 8.568], [3.305, 8.755, 11.792], [6.568, 6.095, 7.022], [8.84, 3.775, 9.469], [3.712, 0.67, 9.879], [3.211, 3.922, 11.37], [2.935, 6.519, 8.008], [3.469, 4.606, 9.906], [10.207, 0.818, 5.6], [3.209, 9.513, 6.471], [3.816, 4.937, 12.459], [0.7, 9.783, 11.359], [1.379, 0.716, 11.0], [1.597, 3.787, 11.486], [9.009, 1.152, 9.471], [2.65, 5.409, 5.674], [6.499, 6.269, 8.643], [5.976, 2.141, 10.252], [4.184, 0.282, 6.096], [2.167, 3.931, 6.215], [1.097, 5.755, 9.884], [8.343, 9.506, 8.113], [10.048, 2.59, 7.548], [7.665, 6.783, 9.642], [6.008, 1.631, 13.015], [9.527, 10.202, 9.01], [7.691, 5.651, 10.779], [0.786, 3.398, 5.512], [2.986, 6.128, 13.221], [2.613, 1.14, 12.007], [9.94, 9.46, 10.399], [4.274, 8.64, 10.472], [0.812, 5.193, 11.424], [2.064, 4.099, 7.85], [4.152, 9.701, 9.266], [3.402, 10.262, 12.443], [1.741, 9.798, 5.876], [8.505, 4.261, 10.974], [8.673, 8.107, 7.318], [3.147, 9.31, 8.074], [1.79, 8.612, 11.186], [7.327, 10.054, 14.9], [7.337, 9.189, 11.672], [3.262, 2.797, 5.81], [2.335, 5.307, 8.92], [7.322, 8.163, 10.453], [7.309, 0.225, 11.272], [6.777, 1.762, 11.66], [8.516, 8.925, 12.85], [0.245, 10.005, 6.41], [4.356, 2.871, 24.494], [1.93, 3.487, 17.332], [5.456, 6.329, 20.801], [1.914, 2.871, 24.554], [9.656, 1.014, 20.011], [3.063, 4.62, 24.129], [9.564, 8.12, 22.54], [1.609, 3.084, 19.319], [0.475, 6.369, 23.03], [9.604, 9.875, 24.49], [0.643, 1.407, 18.843], [8.94, 3.706, 17.146], [10.645, 9.881, 20.904], [2.738, 7.822, 19.957], [0.56, 0.534, 15.297], [9.604, 2.874, 24.493], [7.162, 2.872, 24.547], [3.062, 1.12, 24.128], [6.843, 1.122, 22.729], [8.21, 6.199, 19.912], [8.309, 4.622, 24.121], [4.455, 4.505, 20.242], [1.914, 9.868, 24.553], [0.477, 2.872, 23.024], [9.566, 1.128, 22.536], [9.379, 4.606, 20.482], [4.826, 1.184, 20.308], [4.466, 5.924, 18.484], [8.668, 1.048, 17.868], [10.812, 2.957, 20.921], [3.063, 8.119, 24.13], [5.465, 9.873, 20.976], [1.41, 6.561, 19.314], [5.725, 6.372, 23.02], [6.839, 4.622, 22.73], [8.31, 8.121, 24.122], [3.482, 2.521, 19.65], [7.352, 2.757, 18.17], [4.316, 1.122, 22.542], [6.048, 8.18, 18.847], [7.163, 6.373, 24.546], [4.356, 9.874, 24.5], [9.486, 8.283, 20.416], [4.314, 8.126, 22.543], [2.092, 2.104, 15.903], [8.312, 1.122, 24.12], [1.591, 1.121, 22.738], [0.478, 9.87, 23.023], [10.66, 6.335, 20.951], [6.528, 6.241, 18.78], [5.576, 2.914, 20.985], [5.725, 2.872, 23.021], [5.182, 10.328, 16.709], [10.495, 7.873, 18.859], [6.199, 4.235, 18.885], [1.589, 4.623, 22.743], [1.916, 6.37, 24.561], [4.359, 6.372, 24.497], [8.336, 9.814, 19.828], [7.164, 9.873, 24.548], [0.367, 3.262, 15.391], [1.561, 6.171, 17.302], [9.56, 4.628, 22.538], [4.312, 4.626, 22.54], [9.604, 6.371, 24.501], [8.478, 2.863, 19.908], [1.591, 8.116, 22.741], [10.644, 4.713, 16.77], [5.725, 9.873, 23.024], [4.576, 8.199, 20.315], [6.184, 1.259, 18.87], [6.841, 8.123, 22.731], [7.09, 6.248, 16.792], [0.334, 0.754, 13.799], [3.991, 10.075, 18.936], [10.899, 9.91, 12.982], [1.665, 1.53, 13.368], [3.476, 6.539, 16.714], [7.59, 7.5, 14.704], [7.148, 9.943, 18.055], [7.003, 2.262, 16.142], [9.525, 1.448, 13.602], [5.551, 1.325, 15.035], [2.789, 0.54, 16.976], [3.775, 2.397, 15.101], [8.206, 7.114, 16.198], [7.424, 8.879, 13.996], [3.82, 10.001, 17.398], [9.46, 6.313, 15.942], [2.516, 4.871, 20.055], [9.131, 1.928, 15.884], [3.058, 5.94, 14.773], [6.241, 8.818, 12.93], [3.421, 8.606, 16.952], [8.338, 8.416, 16.922], [10.638, 4.681, 18.878]]}, "run_times": ["melt and quench of 2 cells with the learned potential PET-MAD, 64 runs (168 atoms): 2,691 to 5,800 s each on 4 vCPUs (AMD EPYC, Intel Xeon).", "r²SCAN relaxation, 128 runs (168 atoms): 142 to 1,393 s each on 16 vCPUs (AMD EPYC, Intel Xeon).", "HSE06 single point, 4 runs (168 atoms): 432 to 876 s each on 16 vCPUs (AMD EPYC, Intel Xeon)."]}